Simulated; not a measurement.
{"formula": "Na2S", "space_group": "Fm-3m", "property": "relaxed structure and ground state", "method": {"name": "r²SCAN", "program": "ABINIT 10.8.3", "in_general": "The crystal is relaxed with density functional theory in ABINIT, a plane-wave PAW code, using r²SCAN, a meta-GGA functional, with spin. DFT starts from a learned potential's guess (PET-MAD or PET-OMat) where that lies near the starting structure, and from the starting structure too where the guess goes far. A few collinear magnetic orders are tried wherever a moment survives, and the relaxation keeps the starting symmetry unless such an order lowers it. All this is at 0 K, for perfectly ordered crystals, without zero-point energy, spin–orbit coupling, a Hubbard U or long-range dispersion forces. ABINIT's PAW files are the JTH set, which was made with PBE."}, "values": {"volume_Å3_per_atom": 23.16, "density_g_per_cm3": 1.87, "formation_energy_eV_per_atom": -1.272, "band_gap_eV": 3.05, "least_direct_gap_eV": 3.05, "magnetic_order": "none"}, "structure": {"cell": {"a": 6.526}, "sites": [["Na", "8c", 0.25, 0.25, 0.25], ["S", "4a", 0, 0, 0]], "relaxed_in": "r²SCAN", "starting_structure": "a measured one from the Crystallography Open Database", "before_relaxation": {"space_group": "Fm-3m", "cell": {"a": 6.547}, "sites": [["Na", "8c", 0.25, 0.25, 0.25], ["S", "4a", 0, 0, 0]]}}, "measured": ["Measured at an unlisted temperature: a = 6.547 Å (Bonneau et al., Inorganic Chemistry 31, 2127, 1992; COD 4344366). The relaxed volume is 1.0% smaller."], "notes_on_the_results": {"notes": ["Relaxed Na₂S: space group Fm-3m, 3 atoms in the primitive cell, 23.16 Å³ per atom, 1.87 g/cm³", "Neighbours: Na has 4 S at 2.83 Å [NaS₄ tetrahedron]. S has 8 Na at 2.83 Å [SNa₈ cube]. The shortest Na–Na distance is 3.26 Å.", "Formation energy: −1.272 eV per atom, from bcc Na (space group Im-3m) and orthorhombic S₈ (space group Fddd).", "Magnetism: no moments survive from a start with parallel spins.", "Band gap (r²SCAN): 3.05 eV, direct, at Γ."]}, "run_times": {"this_calculation": ["ABINIT, r²SCAN single point, 2 runs (3 atoms): 29 s (7×7×7 k-mesh) and 34 s (4×4×4 k-mesh, spin-polarised, light settings) on 16 vCPUs.", "The learned potential PET-OMat, finite-difference Hessian to precondition DFT's relaxation (3 atoms): 13 s on 4 vCPUs (AMD EPYC).", "ABINIT, r²SCAN relaxation (3 atoms, 4×4×4 k-mesh, 3 steps): 65 s on 16 vCPUs (Intel Xeon).", "ABINIT, r²SCAN single point with band energies (3 atoms, 5×5×5 k-mesh, bands at 56 k-points): 39 s on 16 vCPUs (Intel Xeon).", "Together these used 45 vCPU-minutes."]}}